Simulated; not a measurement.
{"property": "adsorption energy", "adsorbate": "MeOH", "adsorbate_name": "methanol", "adsorbate_formula": "CH4O", "surface": "TiN(111), with a full layer of NH in the places of the next N", "series": ["Adsorption of water and the alcohols, ROH, on TiN(111), with a full layer of NH in the places of the next N, changing the group R", "Adsorption of MeOH on NHx-ended nitrides, changing the nitride", "Adsorption of MeOH on TiN(111), changing how the surface is ended"], "definition": "The energy of the slab with one adsorbate, less those of the relaxed clean slab and the free adsorbate, so that a negative one means binding. It has no zero-point, thermal or spin–orbit term.", "method": "Plane-wave PAW DFT, with a dipole correction and Gaussian smearing of 0.2 eV, extrapolated to none. r²SCAN+rVV10 relaxed the slabs at a cutoff of 570 eV with a shifted 2×2 mesh, and their energies are single points with a shifted 3×3 mesh. rev-vdW-DF2 and vdW-DF2 each relaxed the lowest structure and its references again, with no search of its own (so a looser form may be lower in it) and with the slab scaled to its own lattice, at 510 eV (570 for vdW-DF2). The free adsorbate is in a box, at Γ with 0.01 eV of smearing. The DFT code's cutoffs are the middle of a smooth edge, and its single points have its search for lower electronic states. The slab's runs have no spin.", "slab": "The slab was cut from the bulk crystal, with 7 atomic layers, of which 4 are Ti. The lowest 3 are held at the bulk's places. A held layer of O covers its back. Its cell has 48 Ti, 48 N, 12 H and 12 O, and one adsorbate on one side, which is 1.08 per nm².", "search": "The learned potential PET-MAD with D3 and another learned potential proposed poses from 208 starts and 48 further moves. DFT took a few steps in 10 trials, and went on to relax 4. The search was for the whole molecule, and didn't look for its reactions, whose products may lie much lower. Starts were put in contact, so a barrier may lie between the gas and a structure here.", "known_errors": "This sort of face wasn't checked against measurements. On others r²SCAN+rVV10 mostly bound small adsorbates too strongly, with mean errors of 23% for atoms, radicals and CO on bare metals, 31% for other molecules there and 41% on bare conducting compounds. Against the RPA on its own structures, on Cu, Ru, Mo and TiN, r²SCAN+rVV10 bound molecules more strongly by 0.42 eV on average (44%, in 38 cases), and atoms and radicals by 0.45 eV (12%, in 17). rev-vdW-DF2 did so by 21% and 13%. In 70 random cases, two searches that were at least as thorough as this one differed by over 0.05 eV in five (by up to 1.2 eV, or about 50%), and in a sixth only one of them found a minimum with the molecule whole. So a lower structure is missed in a few per cent or more. In 25 cases, 1.3 to 2 times the area moved the energy by 0.02 eV on average (1%), and 0.19 at most. On ten metallic faces two more held layers moved CO's and O's energies by 0.06 eV on average (2%), and by 0.13 at most.", "notes": ["The full, ordered layer is an idealised ending."], "adsorption_energy_eV": {"r²SCAN+rVV10": -0.44, "rev-vdW-DF2": -0.36, "vdW-DF2": -0.31}, "agreement": "The 3 functionals agree on the sign. They span 0.13 eV, or 30% of r²SCAN+rVV10's value.", "in_r²SCAN+rVV10": {"geometry": {"about": "A bond here is a distance within 0.4 Å of the sum of two covalent radii, or 0.3 Å with H.", "binding": "No atom of it is within bonding distance of the surface. It donates 1 hydrogen bond.", "hydrogen_bonds_ang": [{"adsorbate O–H···N": 2.3}], "height_of_its_lowest_O_over_the_outermost_N_ang": 2.57, "its_most_changed_bonds_free_and_adsorbed_ang": {"O–H": [[0.96, 0.971]], "C–O": [[1.42, 1.414]], "C–H": [[1.095, 1.099], [1.095, 1.099], [1.088, 1.089]]}, "largest_move_in_the_slab_but_for_H_ang": {"Ti": 0.03}, "shortest_distance_to_its_periodic_images_ang": 8.51}, "parts_of_the_energy_eV": {"straining_the_slab": 0.05, "straining_the_adsorbate": 0.0, "joining_the_two_in_those_shapes": -0.49}, "rVV10's_term_within_the_whole_eV": -0.17, "bader_charges_e": {"net_on_the_adsorbate's_atoms": -0.03, "at_its_closest_bonds_before_and_after": {"adsorbate H (which had bonds to 1 O)": [0.56, 0.59], "surface N (which had bonds to 1 H and 3 Ti)": [-1.45, -1.46]}}, "dipole_of_the_free_adsorbate_debye": 1.6, "work_function_clean_and_covered_eV": [2.49, 2.9], "d_band_centre_of_the_clean_site_from_the_fermi_level_eV": {"Ti": 1.08}, "vibrations": {"about": "Harmonic and unscaled. The slab is fixed. Modes against the surface are rough, and those under 100 cm⁻¹ aren't listed.", "free_per_cm": [3829, 3113, 3035, 2982, 1507, 1494, 1472, 1373, 1172, 1082, 1041, 301], "adsorbed_per_cm": [3631, 3100, 2993, 2949, 1504, 1483, 1466, 1403, 1176, 1100, 1055, 581, 167, 149, 107], "change_of_zero_point_energy_on_adsorption_eV": 0.04}, "other_relaxed_structures": [{"binding": "No atom of it is within bonding distance of the surface. It donates 1 hydrogen bond.", "energy_from_the_same_zero_eV": -0.41}], "structure": {"about": "In Å, from the slab's nearest atom, with z along the outward normal.", "cell_ang": [[10.347, 0.0, 0.0], [-5.174, 8.961, 0.0], [0.0, 0.0, 27.0]], "adsorbate": ["C -1.74 0.41 2.13", "O -1.09 1.54 1.58", "H -2.79 0.35 1.82", "H -1.25 -0.53 1.85", "H -1.70 0.51 3.21", "H -1.12 1.46 0.61"], "nearest_atoms_of_the_slab": ["H 0.00 0.00 0.00", "H -2.95 1.71 0.00", "H -0.14 3.19 0.02", "N -0.18 0.12 -0.99", "N -2.78 1.62 -0.99", "N -0.18 3.11 -1.00", "H -2.78 -1.40 0.02", "Ti -1.90 0.13 -2.04", "H -5.38 0.12 0.02", "H -0.17 -2.88 0.02", "Ti 0.68 1.62 -2.07", "Ti -1.90 3.11 -2.07", "N -2.77 -1.38 -0.99", "H 2.38 1.61 0.02", "H -2.76 4.58 0.02", "N -5.36 0.12 -1.00", "N -0.18 -2.87 -1.00", "N 2.40 1.61 -0.99", "N -2.77 4.60 -0.99"]}}, "as_the_other_functionals_relaxed_it": {"rev-vdW-DF2": {"lattice_longer_by_percent": 0.1, "distance_from_its_H_to_Ti_ang": 3.09}, "vdW-DF2": {"lattice_longer_by_percent": 2.5, "binding": "No atom of it is within bonding distance of the surface, and it has no ordinary hydrogen bond.", "distance_from_its_H_to_Ti_ang": 3.29}}, "orbital_levels_from_the_vacuum_eV": {"about": "An empty level within 1.2 eV of the vacuum is left out.", "r²SCAN+rVV10": {"free_adsorbate": {"highest_filled": -6.6}}}, "runs_below": "They are those on the slab with its adsorbate, and any that ran out of memory. The references' had like inputs, and are left out with their warnings. The first steps were stopped after six on purpose, which the DFT code can call a failure.", "run_times": ["relaxations with a learned potential, and not DFT (126 atoms): 12 s on one shared H100.", "search for poses with the learned potential PET-MAD-S 1.6.0 and D3 (126 atoms): 1,715 s on 16 vCPUs (AMD EPYC).", "r²SCAN+rVV10 first steps from several poses in the DFT code, 3 runs (126 atoms): 592 to 860 s each on 8 vCPUs (AMD EPYC).", "r²SCAN+rVV10 relaxation, 2 runs (126 atoms): 101 to 768 s each on 8 vCPUs (AMD EPYC).", "r²SCAN+rVV10 forces at displaced structures, for vibrations, in the DFT code (126 atoms): 2,469 s on 8 vCPUs (AMD EPYC).", "r²SCAN+rVV10 single point, 4 runs (126 atoms): 401 to 573 s each on 8 vCPUs (AMD EPYC).", "rev-vdW-DF2 relaxation (126 atoms): 329 s on 8 vCPUs (AMD EPYC).", "rev-vdW-DF2 single point (126 atoms): 149 s on 8 vCPUs (AMD EPYC).", "vdW-DF2 relaxation (126 atoms): 276 s on 8 vCPUs (AMD EPYC).", "vdW-DF2 single point (126 atoms): 193 s on 8 vCPUs (Intel Xeon)."]}